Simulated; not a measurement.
{"formula": "LaP", "space_group": "Fm-3m", "property": "optical response and colour of a metal", "method": {"name": "r²SCAN+rVV10", "program": "dft", "known_error": "In our tests on 21 metals, its reflectance near 633 nm missed the measured one by 4 percentage points in the median, but by 19 to 28 in copper, TiN and AuAl₂, and in an earlier test by 38 in VN."}, "notes": ["The spectrum is that of independent particles, without local fields or spin–orbit coupling. The free electrons' damping isn't calculated, but taken as 0.1 eV. The transitions between bands are smeared by 0.1 eV, and their lifetimes, which would smooth peaks and dips, are left out.", "A reflectance is a flat surface's at normal incidence, and the colour is that of its mirror reflection in daylight. They and ε are means over polarisations. The film is free-standing and has that mean ε, and the sunlight is AM1.5G. The sphere is far smaller than the wavelength, and a value for a range is a mean over photon energy. The dip is the lowest clear local minimum from 390 to 750 nm, and its place is only rough.", "r²SCAN+rVV10 misplaces the f levels of La, so the transitions from or to them are unreliable."], "caution": "Some of these results are doubtful; see the notes after them.", "values": {"unscreened_plasma_energy_of_free_electrons_eV": null, "lowest_plasmon_eV": null, "interband_onset_eV": null, "reflectance_percent": {"450 nm": 30, "550 nm": 31, "633 nm": 33, "650 nm": 33}, "permittivity_at_633_nm": {"ε1": 8.3, "ε2": 8.2}, "dip_in_reflectance": {"wavelength_nm": 480, "reflectance_percent": 29}, "interband_ε2": {"0.5 eV": 11, "0.75 eV": 10, "1 eV": 9.1, "1.25 eV": 8.4, "1.5 eV": 7.9, "2 eV": 8.1, "3 eV": 7.4, "5 eV": 6.7}, "colour_CIELAB": {"L*": 63, "a*": 3, "b*": 2, "C*": 3}, "sunlight_absorbed_by_an_opaque_piece_percent": 66, "daylight_through_a_10_nm_film_percent": 48, "absorption_of_a_small_sphere_in_water_um2_per_um3": {"400 to 700 nm": 10, "700 to 1350 nm": 4.8}, "mean_interband_ε2_from_800_to_2500_nm": 9.3}, "structure": {"cell": {"a": 6.05}, "sites": [["La", "4a", 0, 0, 0], ["P", "4b", 0.5, 0.5, 0.5]], "relaxed_in": "r²SCAN+rVV10", "starting_structure": "a measured one from the Crystallography Open Database"}, "ground_state": {"method": "r²SCAN+rVV10", "program": "dft", "energy_above_hull_meV_per_atom": 0, "magnetic_order": "none"}, "notes_on_the_results": {"notes": ["In this method it is a semimetal, whose few free carriers depend on how the Fermi level is smeared. Their plasma energy comes out under 0.1 eV, which is too rough to count as a value, and the plasmon gets none either.", "Up to 8 eV, the mean ε₂ of the transitions between bands has local peaks of 11 at 0.6 eV, 11 at 4.2 eV and 9.6 at 6.6 eV. It is already over 1 at 0.3 eV, the lowest energy that is looked at, so no onset is given.", "The absorption of a small sphere of it in water has no strong, clear peak between 0.5 and 5 eV, but rises to 50 μm² per μm³ by 5 eV. The sphere's plasmon needs ε₁ near −3.5 and a small ε₂.", "The remaining notes are on the crystal's structure and ground state.", "The ground state's bands, in r²SCAN+rVV10, touch or overlap only slightly, and that functional can close a real gap."]}, "run_times": {"this_property": ["r²SCAN+rVV10 single point with independent-particle optics (2 atoms, 10×10×10 k-mesh, 28 empty bands): 8 s on 4 vCPUs (AMD EPYC)."]}}